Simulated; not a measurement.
{"formula": "Sr3Pd4Al4", "space_group": "Immm", "property": "optical response and colour of a metal", "method": {"name": "r²SCAN", "program": "dft", "known_error": "In our tests on 21 metals, its reflectance near 633 nm missed the measured one by 4 percentage points in the median, but by 19 to 28 in copper, TiN and AuAl₂, and in an earlier test by 38 in VN."}, "notes": ["The spectrum is that of independent particles, without local fields or spin–orbit coupling. The free electrons' damping isn't calculated, but taken as 0.1 eV. The transitions between bands are smeared by 0.1 eV, and their lifetimes, which would smooth peaks and dips, are left out.", "A reflectance is a flat surface's at normal incidence, and the colour is that of its mirror reflection in daylight. They and ε are means over polarisations. The film is free-standing and has that mean ε, and the sunlight is AM1.5G. The sphere is far smaller than the wavelength, and a value for a range is a mean over photon energy.", "The lowest plasmon is taken as the first energy at which ε₁ rises through zero with an ε₂ under 2, or under 5 if that zero is sharp. The strongest peak of energy loss can lie far higher. Over 8 eV ε₁ often grazes zero, so the plasmon can be many eV wide, and another zero could have counted. Its energy hasn't been tested against measurement."], "values": {"unscreened_plasma_energy_of_free_electrons_eV": 3.89, "least_unscreened_plasma_energy_over_polarisations_eV": 3.3, "polarisation_of_plasmon_and_onset": "along a", "lowest_plasmon_eV": 12.5, "interband_onset_eV": null, "reflectance_percent": {"450 nm": 48, "550 nm": 49, "633 nm": 59, "650 nm": 60}, "permittivity_at_633_nm": {"ε1": -6.7, "ε2": 13}, "interband_ε2": {"0.5 eV": 64, "0.75 eV": 32, "1 eV": 28, "1.25 eV": 29, "1.5 eV": 19, "2 eV": 12, "3 eV": 8.3, "5 eV": 4.1}, "plasmonic_quality_−ε1/ε2_at_633_nm": 0.52, "colour_CIELAB": {"L*": 77, "a*": 5, "b*": 5, "C*": 7}, "sunlight_absorbed_by_an_opaque_piece_percent": 40, "daylight_through_a_10_nm_film_percent": 38, "width_of_hyperbolic_range_eV": 0.0, "absorption_of_a_small_sphere_in_water_um2_per_um3": {"400 to 700 nm": 25, "700 to 1350 nm": 6.2}, "mean_interband_ε2_from_800_to_2500_nm": 32}, "structure": {"cell": {"a": 4.323, "b": 7.436, "c": 14.39}, "sites": [["Sr", "2a", 0, 0, 0], ["Sr", "4j", 0.5, 0, 0.3832], ["Pd", "4h", 0, 0.2104, 0.5], ["Pd", "4i", 0, 0, 0.2184], ["Al", "8l", 0, 0.3089, 0.3193]], "relaxed_in": "r²SCAN", "starting_structure": "a calculated one from the Alexandria database"}, "ground_state": {"method": "r²SCAN", "program": "dft", "energy_above_hull_meV_per_atom": 52, "magnetic_order": "none"}, "notes_on_the_results": {"notes": ["The free electrons' plasma energy is 3.89 eV (4.3 along a, 3.3 along b and 4.0 along c). The plasmon is given for light polarised along a, where the crystal conducts best. That polarisation's ε₁ first rises through zero at 0.96 eV, but with an ε₂ of 30 that is too damped to count as a plasmon. The lowest zero that is sharp, or has little loss, is the plasmon at 12.50 eV.", "Up to 8 eV, the mean ε₂ of the transitions between bands has a local peak of 12 at 3.5 eV. For light polarised along a, the ε₂ of the transitions between bands is already over 1 at 0.3 eV, the lowest energy that is looked at, so no onset is given. A clear window, in which it stays under 1 just above the plasmon, is looked for only where the plasmon lies under 5 eV.", "At 633 nm, depending on the polarisation, it reflects 54% along a, 61% along b and 63% along c, a contrast of 9 points.", "Between 0.5 and 5 eV, a small sphere of it in water absorbs with its most prominent peak at 2.92 eV, where its cross-section for each volume is 35 μm² per μm³ and ε is −1.5 + 7.1i for the polarisation that absorbs most. By 5 eV that cross-section has risen further, to 110. The sphere's plasmon needs ε₁ near −3.5 and a small ε₂.", "From 2.51 eV to 3.16 eV, ε₁ is negative for one polarisation and positive for another, and that is the widest of several such stretches. But to count as hyperbolic it has to be larger in size than ε₂ in both, and no such range is 0.05 eV wide. Within that stretch it comes nearest at 3.03 eV, where ε is 0.87 + 9.9i along a, −0.50 + 7.5i along b and −0.77 + 7.8i along c."]}, "run_times": {"this_property": ["r²SCAN single point with independent-particle optics (11 atoms, 240 k-points, 60-point k-mesh for the optics, 160 bands, k·p interpolation between the k-points): 97 s on 4 vCPUs (AMD EPYC)."]}}